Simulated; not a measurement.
{"film": "amorphous Y₂Si₂O₇", "guest": "Cr", "charge": "+2", "method": "Plane-wave PAW DFT in our DFT code, at Γ, in fixed periodic cells with one added atom of the guest. Many starts were proposed by a learned potential, and r²SCAN found every structure here, with a cutoff of 330 eV, coarse grids and a held total spin. Energies are single points at those structures, with a free spin and the program's search for lower electronic states, in r²SCAN, r²SCAN+rVV10 and PBEsol at 570 eV, and in HSE06 and DD-PBE0 at 510 eV. (The cutoffs are smooth, and the program's warnings quote their upper ends, 10% higher.) Another method may prefer another site, spin or path than r²SCAN's. DD-PBE0 is PBE0 with 1/ε∞ of exact exchange, here 0.32. A full shell with a wide gap was tested for a magnetic state only in r²SCAN. There is no spin–orbit coupling, and no thermal or zero-point term. A cell's highest filled and lowest empty Kohn–Sham levels are given where they lie at the guest, shifted for its images, which can put them outside the gap.", "cells": "The film is modelled by 5 periodic cells, with no surface, which were chosen from 8 for a low energy and a wide gap. They were quenched from the melt, with springs to keep hot anions from pairing: 5 by the learned potential NEP89, under 1 GPa, at a median of about 9 K/ps. The learned potential PET-MAD-S 1.6 then annealed each briefly and kept whichever of 210 or more local disturbances lowered it, and r²SCAN+rVV10 relaxed it to zero stress. This record uses 2 of them.", "check_against_measurements": "This film and charge haven't been checked. In the method's main check, which it missed, singly charged ions' barriers in SiO₂ and As₂Se₃ were about a quarter too low. Six looser comparisons were from 56% too low to 31% too high, and four disputed or doubtful measurements were missed by factors of 2 to 9.", "known_errors": "Cells' barriers scatter by a median 21% of their mean. A missed chain leaves a barrier too high, and a missed site too low. Searched twice as hard from another seed, 11 barriers under 2.8 eV moved by a mean of 7% (37% at worst). Higher ones are usually too high: 11 moved by a mean of 12% (39% at worst), mostly downwards. The RPA, at r²SCAN's structures, differed from 113 full shells' barriers by a mean of 4%, and VASP's r²SCAN from 14 barriers by 1%. In cells four times as large, 9 barriers at charge +1 moved by a mean of 1.4%, and 3 other saddles weren't found again. Real films have rarer and deeper traps, and other defects, than a few small cells do.", "film_alone": {"atoms_in_a_cell": {"O": 70, "Si": 20, "Y": 20}, "density_g_per_cm3": 4.04, "r²SCAN_permittivity_at_Γ_as_a_median_of_three_cells": {"static": 10.99, "optical": 3.09}, "gap_at_Γ_eV": {"r²SCAN": 4.9, "r²SCAN+rVV10": 4.79, "PBEsol": 4.26, "HSE06": 6.02, "DD-PBE0": 7.46}}, "definitions": "A cell's barrier is the highest top on the lowest chain of hops found that takes the guest from its lowest site to a site at least 10 Å away, and counts from the lowest site. The search, in r²SCAN, pulled the guest from the low sites in many directions, ran elastic bands between some of them, converged the saddles that mattered, and relaxed to both sides of each. The other methods were run only at the first site and r²SCAN's one or two highest tops, so they can miss their own highest. It's that atom's own barrier, with no field and no other defect. The charge is the whole cell's, and the barrier has no correction for its images. The film's strain energy is that of its atoms as they stand, with the guest taken away, over the untouched film. Its lasting change compares the last site with the first, each emptied and relaxed. Two of the film's atoms count as bonded up to 0.33 Å over their covalent radii's sum, unless both are Si, Ge, B or P and they share two or more N, O or C neighbours. A bond is listed as broken or made only if their distance also changes by over 0.5 Å, and a metal's contacts with metals, Si or Ge aren't listed.", "this_charge's_mean_energy_over_the_stablest_at_mid-gap_eV": {"r²SCAN": 0.0, "HSE06": 0.0}, "mean_barrier_eV": {"r²SCAN": 3.07, "r²SCAN+rVV10": 3.06, "PBEsol": 2.78, "HSE06": 3.15, "DD-PBE0": 3.22}, "methods_spread_percent_of_r²SCAN's": 14, "methods_agree_on_the_cells'_order": true, "rates": {"about": "log₁₀ of the rate a second of such a move, from each method's mean barrier, with an assumed prefactor of 10¹³ a second, no field, and the film and the charge unchanged. An error of 0.2 eV is 1.5 powers of ten at 400 °C.", "100 °C": {"r²SCAN": -28.5, "r²SCAN+rVV10": -28.3, "PBEsol": -24.5, "HSE06": -29.5, "DD-PBE0": -30.5, "r²SCAN's_slowest_and_fastest_cells": [-31.8, -25.2]}, "400 °C": {"r²SCAN": -10.0, "r²SCAN+rVV10": -9.9, "PBEsol": -7.8, "HSE06": -10.6, "DD-PBE0": -11.1, "r²SCAN's_slowest_and_fastest_cells": [-11.8, -8.2]}}, "by_cell": {"cell 1": {"search": "14 paths that a learned potential proposed, 703 pulls (8 of them drawing together atoms of the film that had lost a bond) and 23 bands met 237 sites and 50 converged saddles, in 24,630 force calls, of which the last 7,650 gained little or nothing. It had gone on from a lower site that was found after it first ended.", "barrier_eV": {"r²SCAN": 3.31, "r²SCAN+rVV10": 3.29, "PBEsol": 2.96, "HSE06": 3.42, "DD-PBE0": 3.49}, "r²SCAN": {"lowest_site": {"film's_bonds_changed": {"broken": {"Y–O": 10, "Si–O": 1}, "made": {"Y–O": 7, "Si–O": 1}}, "neighbours_Å": "O 1.96, O 2.05, O 2.07, O 2.08, O 2.38", "guest's_Bader_charge_e": 1.44, "cell's_moment_μB": 4.0, "guest's_Hirshfeld_moment_μB": 3.52, "highest_filled_level": {"over_the_film's_valence_edge_eV": 2.36, "share_on_the_guest": 0.74}, "film's_strain_energy_eV": 2.97, "atoms_within_3.6_Å_of_the_guest_xyz": "O 1.83 0.39 -0.59; O 0.65 -1.92 -0.32; O -0.81 -0.81 1.72; O -0.23 2.07 0.08; O -0.42 0.55 -2.28; Si -1.73 2.64 -0.15; O 2.37 0.26 2.12; Y 2.86 -1.33 0.56; Y 1.95 2.54 -0.79; Y -1.49 -2.82 0.87; O -2.88 1.62 0.35; Si 0.37 -2.95 -1.57; Y 2.14 -0.46 -2.58; Y 0.61 -0.15 3.43; Y -2.68 0.44 2.20"}, "highest_top": {"distance_from_the_lowest_site_Å": 3.0, "film's_bonds_changed_since_then": {"broken": {"Y–O": 5, "Si–O": 1}, "made": {"Y–O": 9, "Si–O": 1}}, "neighbours_Å": "O 1.87, O 2.04, O 2.06, O 2.19, O 2.47, Y 2.70", "guest's_Bader_charge_e": 1.46, "cell's_moment_μB": 4.0, "guest's_Hirshfeld_moment_μB": 3.41, "highest_filled_level": {"over_the_film's_valence_edge_eV": 1.54, "share_on_the_guest": 0.67}, "lowest_empty_level": {"over_the_film's_valence_edge_eV": 3.24, "share_on_the_guest": 0.73}, "film's_strain_energy_eV": 4.39, "atoms_within_3.6_Å_of_the_guest_xyz": "O 1.16 -0.95 1.11; O 0.20 1.74 1.03; O -2.04 0.25 0.16; O 0.07 -1.04 -1.92; O 1.95 0.90 -1.23; Y -1.58 0.70 -2.07; O -1.84 -2.23 0.28; Y 2.46 0.64 1.62; Si -2.91 -1.05 0.70; Si 1.43 2.19 -2.02; Si 1.05 3.08 0.63; O 0.31 1.56 -3.06; Y -2.21 2.41 1.16; O -1.92 2.66 -1.18; O 0.81 3.35 -0.99"}, "hops": [{"top_eV": 1.97, "neighbours_at_the_top_Å": "O 1.98, O 2.04, O 2.04, O 2.22, O 2.48", "next_site_eV": 0.55, "neighbours_there_Å": "O 1.96, O 1.98, O 2.05, O 2.11, O 2.65", "guest_moves_Å": 0.4, "film's_largest_move_Å": 1.5, "lesser_sites_passed": 3}, {"top_eV": 3.09, "neighbours_at_the_top_Å": "O 1.95, O 2.00, O 2.02, O 2.06, O 2.44", "next_site_eV": 2.01, "neighbours_there_Å": "O 1.90, O 2.03, O 2.06, O 2.12, O 2.14", "guest_moves_Å": 2.2, "film's_largest_move_Å": 2.6, "lesser_sites_passed": 1}, {"top_eV": 3.31, "neighbours_at_the_top_Å": "O 1.87, O 2.04, O 2.06, O 2.19, O 2.47, Y 2.70", "next_site_eV": 1.59, "neighbours_there_Å": "O 1.91, O 2.04, O 2.05, O 2.55", "guest_moves_Å": 4.3, "film's_largest_move_Å": 0.8, "lesser_sites_passed": 2}, {"top_eV": 2.47, "neighbours_at_the_top_Å": "O 1.97, O 1.99, O 2.45", "next_site_eV": 1.46, "neighbours_there_Å": "O 1.95, O 2.00, O 2.00, O 2.07", "guest_moves_Å": 2.2, "film's_largest_move_Å": 1.4, "lesser_sites_passed": 1}, {"top_eV": 2.64, "neighbours_at_the_top_Å": "O 2.02, O 2.11, O 2.15, O 2.18", "next_site_eV": 1.52, "neighbours_there_Å": "O 1.95, O 2.00, O 2.02, O 2.06", "guest_moves_Å": 0.1, "film's_largest_move_Å": 1.6, "lesser_sites_passed": 5}, {"top_eV": 3.17, "neighbours_at_the_top_Å": "O 1.89, O 1.99, O 2.23, O 2.42, O 2.65, Y 2.98", "next_site_eV": 2.74, "neighbours_there_Å": "O 1.94, O 1.95, O 2.02, O 2.51, O 2.51, O 2.55", "guest_moves_Å": 4.2, "film's_largest_move_Å": 1.6, "lesser_sites_passed": 2}], "film's_bonds_changed_at_the_end": {"broken": {"Y–O": 18, "Si–O": 1}, "made": {"Y–O": 19, "Si–O": 1}}, "lasting_change_in_the_film_eV": 0.01}}, "cell 2": {"search": "13 paths that a learned potential proposed, 1280 pulls (18 of them drawing together atoms of the film that had lost a bond) and 23 bands met 435 sites and 100 converged saddles, in 41,190 force calls, of which the last 7,169 gained little or nothing. It had gone on from a lower site that was found after it first ended.", "barrier_eV": {"PBEsol": 2.61, "HSE06": 2.87, "DD-PBE0": 2.96}, "r²SCAN": {"lowest_site": {"film's_bonds_changed": {"broken": {"Y–O": 20, "Si–O": 1}, "made": {"Y–O": 20, "Si–O": 2}}, "neighbours_Å": "O 2.00, O 2.09, O 2.16, O 2.17, O 2.18", "guest's_Bader_charge_e": 1.51, "cell's_moment_μB": 4.0, "guest's_Hirshfeld_moment_μB": 3.59, "highest_filled_level": {"over_the_film's_valence_edge_eV": 2.03, "share_on_the_guest": 0.81}, "lowest_empty_level": {"over_the_film's_valence_edge_eV": 3.91, "share_on_the_guest": 0.69}, "film's_strain_energy_eV": 2.01, "atoms_within_3.6_Å_of_the_guest_xyz": "O 0.22 -1.81 -0.84; O -1.67 0.12 -1.25; O -0.48 1.86 0.99; O 2.05 0.22 -0.67; O 0.18 -0.69 2.06; O -0.03 2.39 -1.57; O -1.93 -2.05 1.03; Si -1.15 -1.56 2.37; Si -0.44 3.04 -0.14; Si -3.13 0.31 -0.56; Y -0.43 -1.28 -2.92; Si 0.94 -3.23 -0.58; Y 1.31 0.98 3.04; O -3.20 1.08 0.89; Si 3.02 1.46 -1.06"}, "highest_top": {"distance_from_the_lowest_site_Å": 3.3, "film's_bonds_changed_since_then": {"broken": {"Y–O": 2}, "made": {"Y–O": 2}}, "neighbours_Å": "O 1.94, O 2.02, O 2.04", "guest's_Bader_charge_e": 1.42, "cell's_moment_μB": 4.0, "guest's_Hirshfeld_moment_μB": 3.58, "highest_filled_level": {"over_the_film's_valence_edge_eV": 0.08, "share_on_the_guest": 0.7}, "lowest_empty_level": {"over_the_film's_valence_edge_eV": 2.02, "share_on_the_guest": 0.76}, "film's_strain_energy_eV": 1.95, "atoms_within_3.6_Å_of_the_guest_xyz": "O -1.43 1.26 0.37; O 0.81 -0.79 -1.68; O 1.52 -0.63 1.20; O 0.28 -2.65 0.46; Si 0.63 -1.91 1.85; Si -0.65 -1.23 -2.46; O -1.43 0.14 -2.50; Si -2.88 0.54 0.47; O -0.59 -1.26 2.67; Y 2.25 1.29 -1.65; O -2.69 -0.94 1.18; O 1.35 2.78 -0.13; O -1.48 -2.30 -1.56; O 0.46 1.72 2.81; Y 2.14 -2.45 -0.81; Y -0.50 3.29 1.01"}, "hops": [{"neighbours_at_the_top_Å": "O 1.94, O 2.02, O 2.04", "next_site_eV": 0.9, "neighbours_there_Å": "O 2.01, O 2.05, O 2.07, O 2.19, O 2.40", "guest_moves_Å": 4.4, "film's_largest_move_Å": 1.5, "lesser_sites_passed": 4}, {"top_eV": 2.37, "neighbours_at_the_top_Å": "O 1.96, O 1.97, O 2.04, O 2.37, Y 3.37", "next_site_eV": 2.03, "neighbours_there_Å": "O 1.96, O 2.04, O 2.10, O 2.10, Y 3.23", "guest_moves_Å": 3.0, "film's_largest_move_Å": 0.8, "lesser_sites_passed": 1}, {"top_eV": 2.66, "neighbours_at_the_top_Å": "O 1.99, O 2.04, O 2.18, O 2.40, O 2.41, Y 2.90", "next_site_eV": 1.85, "neighbours_there_Å": "O 2.04, O 2.08, O 2.10, O 2.24", "guest_moves_Å": 1.3, "film's_largest_move_Å": 1.5}, {"top_eV": 2.11, "neighbours_at_the_top_Å": "O 2.05, O 2.08, O 2.11, O 2.50, O 2.65", "next_site_eV": 1.45, "neighbours_there_Å": "O 2.01, O 2.01, O 2.05, O 2.12", "guest_moves_Å": 0.8, "film's_largest_move_Å": 1.1, "lesser_sites_passed": 1}, {"top_eV": 2.61, "neighbours_at_the_top_Å": "O 1.96, O 2.05, O 2.23, O 2.31, O 2.39, O 2.52", "next_site_eV": 1.75, "neighbours_there_Å": "O 1.92, O 1.96, O 2.01, O 2.14, O 2.17", "guest_moves_Å": 2.7, "film's_largest_move_Å": 1.7, "lesser_sites_passed": 4}], "film's_bonds_changed_at_the_end": {"broken": {"Y–O": 7}, "made": {"Y–O": 6}}, "lasting_change_in_the_film_eV": -0.65}}}, "run_times": ["further relaxations at one charge, in r²SCAN at the searches' cutoff, in our DFT code, 2 runs (111 atoms): 115 to 128 s each on one H100.", "a stretch of the search for hops, in r²SCAN at the searches' cutoff, in our DFT code, 9 runs (111 atoms): 641 to 3,705 s each on one H100.", "searches for saddles and their ends with a learned potential, and not DFT, 8 runs (111 atoms): 202 to 557 s each on one shared H100.", "saddles from proposed paths, in r²SCAN at the searches' cutoff, in our DFT code, 4 runs (111 atoms): 81 to 239 s each on one H100.", "bands that could complete a lower chain, in r²SCAN at the searches' cutoff, in our DFT code, 4 runs (111 atoms): 43 to 109 s each on one H100.", "relaxations of the film with the guest taken out, in r²SCAN at the searches' cutoff, in our DFT code, 4 runs (110 atoms): 181 to 591 s each on 4 vCPUs (AMD EPYC 9755).", "single points in r²SCAN, with the search for lower states, in our DFT code, 10 runs (110 to 111 atoms): 169 to 892 s each on 8 vCPUs (AMD EPYC 9755).", "single points in r²SCAN, then r²SCAN+rVV10, then PBEsol, with the search for lower states, in our DFT code, 6 runs (111 atoms): 273 to 381 s each on 8 vCPUs (AMD EPYC 9755).", "single points in HSE06, then DD-PBE0, with the search for lower states, in our DFT code, 3 runs (111 atoms): 29 to 35 s each on one H100.", "single points in HSE06, then DD-PBE0, with the search for lower states, in our DFT code, 3 runs (111 atoms): 860 to 2,227 s each on 16 vCPUs (AMD EPYC 9755, Intel Xeon 6975P-C)."]}